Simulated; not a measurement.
{"material": "amorphous SiO₂/largely crystalline HfO₂ with an oxide layer of 50% Ce and 50% Te", "family": "dipole layers between amorphous silica and largely crystalline hafnia", "design": {"dopant": "Ce", "codopant": "Te", "share": 50}, "added_cations_1e14_per_cm2": {"Ce": 3.63, "Te": 3.63}, "method": "Learned potentials made this structure. NEP89 quenched the two films, and PET-MAD relaxed them, and then, with every mass set to 25 u, melted the middle of the stack at 5000 K, held it at 3200 K for 4.5 ps, cooled it to 1400 K in 9 ps and then to 100 K, and relaxed it. r²SCAN at 500 eV (PAW, Γ point, dipole correction) then relaxed it for up to 12 steps, towards 0.12 eV/Å. Atoms tagged 0 stayed where the potentials put them, and those tagged 2 moved as one body. The undoped stacks' and crystalline oxides' values were calculated beforehand in the DFT code, with the same PAW files. A threshold shift is the vacuum step of a blank, which is the same stack with a layer of HfO₂, less this stack's.", "check_against_measurements": "This method missed its check: for six elements, differences between mean shifts were 0.32 V off, where 0.25 was allowed and predicting no change gives 0.44. That supports a large change's direction, and not its size. The other quantities are unchecked. No measured shift was compared for Ce. No measured shift was compared for Te.", "limits": "There is no silicon channel, gate metal or fixed charge, and the layer was put at the interface by hand. The potentials have no explicit long-range electrostatics. PET-MAD's energies favour large dipoles more than r²SCAN's do, so it probably exaggerates differences between layers. The slab's free faces can set its gap. The melt's height is fixed by an assumed volume for each oxide, which the added thickness mostly repeats.", "note": "This is one small glass. Its step scatters from glass to glass by 0.6 to 1.2 V, depending on the layer, so only the mean of many is a prediction. A state's shares are as the DFT code divides it among the atoms, and another division would give other shares.", "zero_of_the_shifts": "The blank only adds HfO₂ to HfO₂, which should shift nothing, yet its vacuum step lies 0.26 ± 0.05 V from that of the stack with no layer, for an unknown cause. So the zero of these shifts is unsure by about that much, and those from the blank were mostly more negative than the measured ones.", "threshold_shift_of_all_cells_V": {"mean": -0.607, "standard_error": 0.07, "cells": 121, "mean_from_the_stack_with_no_layer": -0.352}, "r2SCAN": {"vacuum_step_hafnia_less_silica_eV": -0.654, "slab_gap_eV": 1.305, "highest_filled_state_shares": {"Si": 0.0, "O": 0.82, "Hf": 0.04, "Ce": 0.02, "Te": 0.12}, "lowest_empty_state_shares": {"Si": 0.0, "O": 0.04, "Hf": 0.0, "Ce": 0.95, "Te": 0.01}, "threshold_shift_V": -1.321, "largest_force_left_eV_per_angstrom": 0.086, "dopants": {"Ce": {"effective_coordination_number": 4.4, "oxygen_bond_angstrom": 2.201, "share_of_its_oxygens_on_Si": 0.3, "share_of_its_oxygens_on_Hf": 0.75}, "Te": {"effective_coordination_number": 3.33, "oxygen_bond_angstrom": 1.931, "share_of_its_oxygens_on_Si": 0.07, "share_of_its_oxygens_on_Hf": 0.79}}, "Si_O_Si_bridges": 43, "oxygens_on_one_Si": 10, "O_O_bonds": 0}, "structure_from_the_learned_potentials": {"cell_angstrom": [10.5, 10.5, 30.0], "elements": "Si Si O O O Si O Si Si O O Si O O Si O O O O O O Si O O Si Si Si Si O O O Si O O O O Si O Si O O O O O Si O O O Si O O Si O Si O O Si O O O Si O Si O O O O O Si O Si O O O O Hf O Hf O Hf O O Hf O Hf Hf O O Hf O O O Hf O Hf O Hf O O O Hf O Hf O Hf Hf O Hf O O O O O O O O O O O O Hf O O O O Hf Hf O O Hf O O O Hf Hf Hf O Hf O O Hf O O O Ce Te O O O O Ce O O Ce O Te O O O Ce O O Te O O Te O O", "tags": "011011000100011110110110101111011001110111111100100100111010000011000100212111112222122221121212211111221112212111212121221212121222212221112211111111111111111111111111", "positions_angstrom": [[5.265, 9.789, 6.303], [7.626, 5.692, 9.363], [9.197, 5.389, 13.972], [4.364, 3.748, 6.708], [8.617, 5.016, 10.481], [1.094, 6.629, 12.107], [2.082, 4.79, 7.358], [4.171, 7.804, 8.316], [0.012, 1.104, 7.03], [3.191, 9.446, 11.968], [4.382, 6.175, 8.036], [0.307, 8.926, 6.038], [2.952, 1.602, 7.513], [0.194, 5.537, 18.764], [9.435, 8.841, 11.366], [7.153, 4.188, 15.07], [6.901, 5.863, 12.795], [5.263, 8.869, 7.68], [10.328, 1.87, 13.502], [0.223, 7.99, 11.916], [6.665, 4.502, 8.829], [3.811, 8.063, 11.441], [1.796, 2.926, 9.265], [0.81, 10.486, 6.142], [9.807, 5.808, 17.447], [8.231, 9.89, 6.275], [0.162, 5.46, 14.67], [6.809, 7.199, 11.831], [5.505, 2.884, 13.361], [1.588, 1.18, 11.929], [0.596, 0.721, 8.528], [7.601, 5.535, 14.282], [10.07, 2.756, 11.022], [3.448, 6.298, 5.667], [4.139, 8.991, 5.377], [8.032, 8.281, 12.076], [2.976, 0.455, 11.426], [6.521, 2.508, 10.917], [2.056, 1.378, 8.846], [0.581, 10.456, 18.908], [9.33, 8.407, 9.825], [3.897, 4.931, 19.243], [6.797, 6.775, 10.271], [6.526, 0.492, 12.703], [10.078, 4.317, 10.449], [4.224, 1.37, 11.77], [1.498, 8.148, 5.247], [10.365, 4.466, 8.835], [10.425, 1.422, 11.953], [6.758, 9.815, 5.617], [2.825, 8.132, 7.458], [5.789, 3.451, 9.775], [8.307, 6.558, 8.128], [2.994, 7.885, 5.85], [4.03, 8.098, 9.868], [2.827, 0.382, 9.826], [5.757, 1.793, 12.179], [8.932, 0.849, 6.667], [2.551, 3.676, 12.777], [9.318, 9.075, 5.349], [3.603, 5.219, 6.928], [0.397, 2.699, 6.919], [4.455, 2.186, 7.314], [5.073, 0.924, 6.477], [4.72, 4.32, 10.615], [0.566, 5.349, 11.257], [5.297, 2.321, 8.713], [10.45, 8.149, 7.457], [1.056, 3.74, 8.028], [5.252, 7.702, 12.138], [9.045, 8.014, 8.286], [8.076, 9.159, 7.708], [2.1, 5.756, 24.693], [5.94, 6.919, 19.562], [9.095, 5.756, 24.69], [0.342, 0.945, 20.645], [10.228, 10.192, 15.887], [5.616, 3.538, 19.038], [2.715, 6.875, 11.784], [2.29, 3.411, 19.702], [9.088, 2.946, 24.749], [2.094, 0.505, 24.699], [0.346, 1.797, 24.327], [0.35, 0.544, 22.743], [5.705, 10.349, 17.586], [9.102, 9.635, 23.23], [9.1, 0.507, 24.701], [0.346, 3.27, 22.941], [3.847, 7.046, 24.325], [1.168, 1.843, 16.115], [1.598, 7.472, 20.425], [5.597, 8.196, 24.752], [7.423, 5.848, 20.621], [5.593, 0.505, 24.686], [2.014, 8.852, 19.103], [7.355, 0.538, 22.743], [2.098, 4.383, 23.222], [9.06, 4.553, 20.991], [5.164, 4.434, 16.974], [1.837, 4.738, 21.073], [3.809, 0.595, 20.628], [3.475, 7.469, 18.593], [9.093, 4.381, 23.223], [7.333, 5.792, 22.743], [0.188, 6.158, 20.678], [1.819, 2.398, 14.062], [5.361, 0.436, 15.39], [5.59, 4.385, 23.226], [2.1, 2.948, 24.75], [2.588, 3.4, 17.686], [2.097, 8.198, 24.751], [5.403, 8.441, 16.922], [9.085, 1.881, 20.829], [5.598, 10.232, 21.129], [7.352, 8.516, 22.94], [0.406, 2.742, 19.389], [5.593, 5.754, 24.704], [7.009, 2.272, 19.722], [3.835, 0.536, 22.738], [3.872, 10.218, 18.745], [5.598, 9.627, 23.222], [5.59, 2.946, 24.75], [2.182, 9.865, 20.971], [3.848, 8.512, 22.932], [9.181, 9.924, 21.043], [3.842, 1.796, 24.319], [8.912, 3.214, 19.278], [3.844, 3.26, 22.925], [4.185, 2.384, 19.805], [7.347, 7.045, 24.327], [0.35, 8.516, 22.93], [0.352, 5.793, 22.738], [7.34, 3.266, 22.931], [7.507, 0.509, 20.662], [0.35, 7.049, 24.321], [2.099, 9.634, 23.224], [3.852, 5.789, 22.741], [5.755, 2.736, 15.482], [4.372, 5.45, 14.607], [8.955, 7.133, 20.542], [7.343, 1.799, 24.321], [9.102, 8.196, 24.753], [2.133, 1.855, 20.998], [7.552, 9.907, 16.482], [6.39, 6.724, 17.128], [3.276, 4.584, 16.406], [5.797, 4.554, 21.034], [7.24, 6.825, 15.161], [8.958, 1.69, 17.773], [5.756, 1.981, 17.39], [9.284, 9.341, 17.932], [3.602, 3.002, 15.294], [0.733, 3.964, 14.909], [4.27, 4.84, 12.702], [0.138, 6.206, 16.092], [6.986, 10.287, 14.584], [9.262, 4.261, 17.179], [7.56, 1.607, 14.92], [8.626, 6.95, 17.619], [9.439, 2.404, 15.96], [0.554, 8.252, 17.838], [2.271, 0.362, 14.365], [1.581, 10.494, 16.083], [1.136, 6.283, 13.678], [7.168, 10.002, 18.924], [4.089, 6.583, 20.156], [9.707, 10.466, 11.59], [7.357, 4.717, 18.875]]}, "structure_after_r2SCAN": {"cell_angstrom": [10.5, 10.5, 30.0], "elements": "Si Si O O O Si O Si Si O O Si O O Si O O O O O O Si O O Si Si Si Si O O O Si O O O O Si O Si O O O O O Si O O O Si O O Si O Si O O Si O O O Si O Si O O O O O Si O Si O O O O Hf O Hf O Hf O O Hf O Hf Hf O O Hf O O O Hf O Hf O Hf O O O Hf O Hf O Hf Hf O Hf O O O O O O O O O O O O Hf O O O O Hf Hf O O Hf O O O Hf Hf Hf O Hf O O Hf O O O Ce Te O O O O Ce O O Ce O Te O O O Ce O O Te O O Te O O", "tags": "011011000100011110110110101111011001110111111100100100111010000011000100212111112222122221121212211111221112212111212121221212121222212221112211111111111111111111111111", "positions_angstrom": [[5.265, 9.789, 6.303], [7.599, 5.716, 9.363], [9.055, 5.938, 14.133], [4.364, 3.748, 6.708], [8.598, 5.071, 10.478], [1.027, 6.743, 12.1], [2.082, 4.79, 7.358], [4.171, 7.804, 8.316], [0.012, 1.104, 7.03], [3.161, 9.53, 11.998], [4.382, 6.175, 8.036], [0.307, 8.926, 6.038], [2.952, 1.602, 7.513], [0.02, 6.193, 18.839], [9.374, 8.947, 11.346], [7.117, 4.484, 15.094], [6.866, 6.008, 12.774], [5.263, 8.869, 7.68], [10.253, 2.048, 13.487], [0.151, 8.095, 11.92], [6.665, 4.502, 8.829], [3.75, 8.154, 11.427], [1.802, 2.928, 9.255], [0.81, 10.486, 6.142], [9.713, 6.432, 17.452], [8.231, 9.89, 6.275], [0.039, 5.836, 14.748], [6.75, 7.306, 11.783], [5.412, 3.063, 13.38], [1.519, 1.195, 11.91], [0.596, 0.721, 8.528], [7.437, 5.878, 14.33], [10.053, 2.827, 11.006], [3.448, 6.298, 5.667], [4.139, 8.991, 5.377], [7.944, 8.412, 12.009], [2.932, 0.541, 11.46], [6.446, 2.606, 10.969], [2.056, 1.378, 8.846], [0.33, 11.193, 18.978], [9.319, 8.451, 9.814], [3.748, 5.783, 19.13], [6.743, 6.808, 10.239], [6.512, 0.693, 12.875], [10.062, 4.378, 10.449], [4.177, 1.455, 11.845], [1.498, 8.148, 5.247], [10.365, 4.466, 8.835], [10.392, 1.511, 11.97], [6.758, 9.815, 5.617], [2.825, 8.132, 7.458], [5.751, 3.477, 9.755], [8.307, 6.558, 8.128], [2.994, 7.885, 5.85], [3.966, 8.149, 9.849], [2.859, 0.44, 9.85], [5.694, 1.918, 12.255], [8.932, 0.849, 6.667], [2.406, 3.771, 12.863], [9.318, 9.075, 5.349], [3.603, 5.219, 6.928], [0.397, 2.699, 6.919], [4.455, 2.186, 7.314], [5.073, 0.924, 6.477], [4.601, 4.348, 10.471], [0.525, 5.446, 11.257], [5.297, 2.321, 8.713], [10.45, 8.149, 7.457], [1.056, 3.74, 8.028], [5.196, 7.793, 12.085], [9.045, 8.014, 8.286], [8.076, 9.159, 7.708], [1.845, 6.724, 24.724], [5.766, 7.847, 19.545], [8.841, 6.724, 24.72], [0.113, 1.832, 20.65], [9.841, 10.682, 16.183], [5.374, 4.336, 18.946], [2.643, 6.972, 11.754], [2.012, 4.321, 19.64], [8.834, 3.914, 24.78], [1.84, 1.473, 24.73], [0.092, 2.765, 24.358], [0.096, 1.512, 22.774], [5.398, 10.966, 17.679], [8.847, 10.603, 23.26], [8.846, 1.475, 24.731], [0.091, 4.238, 22.971], [3.593, 8.013, 24.356], [0.958, 2.247, 16.332], [1.354, 8.393, 20.72], [5.342, 9.163, 24.783], [7.18, 6.739, 20.633], [5.338, 1.473, 24.716], [1.805, 9.66, 19.31], [7.101, 1.506, 22.773], [1.844, 5.351, 23.252], [8.82, 5.512, 21.036], [4.999, 5.05, 16.907], [1.611, 5.653, 21.045], [3.555, 1.537, 20.673], [3.177, 8.282, 18.765], [8.838, 5.349, 23.254], [7.079, 6.76, 22.774], [-0.003, 7.039, 20.683], [1.59, 2.673, 14.247], [5.291, 0.89, 15.482], [5.336, 5.353, 23.256], [1.845, 3.916, 24.78], [2.294, 4.274, 17.621], [1.843, 9.166, 24.782], [4.937, 9.05, 16.992], [8.86, 2.794, 20.916], [5.34, 11.196, 21.18], [7.097, 9.484, 22.971], [0.156, 3.537, 19.36], [5.338, 6.721, 24.734], [6.751, 3.197, 19.807], [3.581, 1.504, 22.768], [3.626, 11.01, 18.854], [5.344, 10.595, 23.253], [5.335, 3.914, 24.78], [1.927, 10.826, 21.052], [3.594, 9.48, 22.963], [8.919, 10.806, 20.982], [3.588, 2.764, 24.35], [8.678, 4.097, 19.367], [3.59, 4.228, 22.955], [3.914, 3.278, 19.75], [7.092, 8.013, 24.358], [0.096, 9.484, 22.961], [0.097, 6.761, 22.769], [7.085, 4.234, 22.961], [7.236, 1.443, 20.699], [0.096, 8.017, 24.352], [1.844, 10.602, 23.254], [3.597, 6.757, 22.772], [5.583, 3.184, 15.48], [4.424, 5.504, 14.41], [8.725, 8.06, 20.258], [7.088, 2.767, 24.352], [8.848, 9.164, 24.783], [1.883, 2.803, 20.981], [7.212, 10.045, 16.749], [6.273, 7.581, 17.124], [3.17, 5.135, 16.219], [5.5, 5.576, 21.04], [6.878, 7.167, 15.116], [8.604, 2.428, 18.011], [5.536, 2.574, 17.439], [8.986, 9.8, 18.474], [3.418, 3.364, 15.432], [0.452, 4.284, 14.975], [4.138, 4.888, 12.531], [0.167, 6.663, 16.135], [6.952, 10.652, 14.812], [9.082, 4.914, 17.249], [7.502, 1.945, 15.156], [8.535, 7.568, 17.497], [9.245, 2.918, 16.214], [0.296, 8.828, 18.216], [1.96, 0.648, 14.618], [1.192, 10.867, 16.33], [1.087, 6.456, 13.685], [6.85, 10.81, 19.054], [3.967, 7.337, 20.193], [9.635, 10.564, 11.59], [7.108, 5.584, 18.904]]}, "run_times": ["melt and quench of 2 cells with the learned potential PET-MAD, 64 runs (168 atoms): 3,313 to 7,117 s each on 4 vCPUs (AMD EPYC).", "r²SCAN relaxation, 127 runs (168 atoms): 425 to 18,325 s each on 16 vCPUs (AMD EPYC, Intel Xeon).", "HSE06 single point, 4 runs (168 atoms): 764 to 3,109 s each on 16 vCPUs (AMD EPYC, Intel Xeon)."]}